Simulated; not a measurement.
{"formula": "Ba2CuAg", "space_group": "Amm2", "property": "optical response and colour of a metal", "method": {"name": "r²SCAN", "program": "dft", "known_error": "In our tests on 21 metals, its reflectance near 633 nm missed the measured one by 4 percentage points in the median, but by 19 to 28 in copper, TiN and AuAl₂, and in an earlier test by 38 in VN."}, "notes": ["The spectrum is that of independent particles, without local fields or spin–orbit coupling. The free electrons' damping isn't calculated, but taken as 0.1 eV. The transitions between bands are smeared by 0.1 eV, and their lifetimes, which would smooth peaks and dips, are left out.", "A reflectance is a flat surface's at normal incidence, and the colour is that of its mirror reflection in daylight. They and ε are means over polarisations. The film is free-standing and has that mean ε, and the sunlight is AM1.5G. The sphere is far smaller than the wavelength, and a value for a range is a mean over photon energy. The dip is the lowest clear local minimum from 390 to 750 nm, and its place is only rough.", "r²SCAN puts the filled d bands of Cu and Ag too high, so any transitions from them begin too low, in a true metal by some tenths of an eV.", "The lowest plasmon is taken as the first energy at which ε₁ rises through zero with an ε₂ under 2, or under 5 if that zero is sharp. The strongest peak of energy loss can lie far higher."], "values": {"unscreened_plasma_energy_of_free_electrons_eV": 3.58, "least_unscreened_plasma_energy_over_polarisations_eV": 2.93, "polarisation_of_plasmon_and_onset": "along a", "lowest_plasmon_eV": 5.59, "interband_onset_eV": null, "reflectance_percent": {"450 nm": 39, "550 nm": 53, "633 nm": 59, "650 nm": 60}, "permittivity_at_633_nm": {"ε1": -6.1, "ε2": 8.5}, "dip_in_reflectance": {"wavelength_nm": 450, "reflectance_percent": 39}, "interband_ε2": {"0.5 eV": 28, "0.75 eV": 30, "1 eV": 26, "1.25 eV": 22, "1.5 eV": 17, "2 eV": 8.0, "3 eV": 6.7, "5 eV": 2.3}, "plasmonic_quality_−ε1/ε2_at_633_nm": 0.72, "colour_CIELAB": {"L*": 77, "a*": -1, "b*": 13, "C*": 13}, "sunlight_absorbed_by_an_opaque_piece_percent": 43, "daylight_through_a_10_nm_film_percent": 47, "width_of_hyperbolic_range_eV": 0.0, "absorption_of_a_small_sphere_in_water_um2_per_um3": {"400 to 700 nm": 35, "700 to 1350 nm": 7.3}, "mean_interband_ε2_from_800_to_2500_nm": 25}, "structure": {"cell": {"a": 4.741, "b": 4.653, "c": 12.568}, "sites": [["Ba", "2a", 0, 0, 0], ["Ba", "2b", 0.5, 0, 0.2743], ["Cu", "2a", 0, 0, 0.692], ["Ag", "2b", 0.5, 0, 0.5799]], "relaxed_in": "r²SCAN", "starting_structure": "a calculated one from the Alexandria database"}, "ground_state": {"method": "r²SCAN", "program": "dft", "energy_above_hull_meV_per_atom": 48, "magnetic_order": "none"}, "notes_on_the_results": {"notes": ["The free electrons' plasma energy is 3.58 eV (4.2 along a, 3.5 along b and 2.9 along c). The plasmon is given for light polarised along a, where the crystal conducts best. With the transitions between bands, the lowest plasmon lies at 5.59 eV, where that polarisation's ε₁ rises through zero and ε₂, with the free electrons' part, is 1.6. By axis, the lowest plasmons are: 5.59 eV along a, 7.79 eV (a zero at 2.63 eV is too damped) along b and 7.60 eV (a zero at 0.61 eV is too damped) along c.", "Up to 8 eV, the mean ε₂ of the transitions between bands has local peaks of 6.7 at 3.0 eV and 2.7 at 6.0 eV. For light polarised along a, the ε₂ of the transitions between bands is already over 1 at 0.3 eV, the lowest energy that is looked at, so no onset is given. A clear window, in which it stays under 1 just above the plasmon, is looked for only where the plasmon lies under 5 eV.", "At 633 nm, by axis, ε is −8.8 + 10i along a, −5.9 + 7.2i along b and −3.7 + 8.3i along c. Depending on the polarisation, it reflects 65% along a, 59% along b and 51% along c, a contrast of 14 points.", "Between 0.5 and 5 eV, a small sphere of it in water absorbs with its most prominent peak at 4.68 eV, where its cross-section for each volume is 106 μm² per μm³ and ε is −1.7 + 3.3i for the polarisation that absorbs most. The sphere's plasmon needs ε₁ near −3.5 and a small ε₂.", "From 0.61 eV to 1.04 eV, ε₁ is negative for one polarisation and positive for another, and that is the widest of several such stretches. But to count as hyperbolic it has to be larger in size than ε₂ in both, and no such range is 0.05 eV wide. Within that stretch it comes nearest at 0.72 eV, where ε is −17 + 39i along a, −8.7 + 28i along b and 5.3 + 34i along c.", "The remaining notes are on the crystal's structure and ground state.", "Another structure of this formula, one from OQMD in space group Pmc2_1, lies 6 meV per atom below the crystal."]}, "run_times": {"this_property": ["r²SCAN single point with independent-particle optics (4 atoms, 480 k-points, 240-point k-mesh for the optics, 78 bands, k·p interpolation between the k-points): 58 s on 4 vCPUs (Intel Xeon)."]}}